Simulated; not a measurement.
{"formula": "AgTeO4", "space_group": "C2/c", "property": "orbital make-up of the electronic states", "method": {"name": "r²SCAN, with Löwdin's projections of the states", "program": "our DFT code", "known_error": "In our tests on 61 crystals, our DFT code and VASP agreed within 0.05 eV on a centre and 1 point on a share nine times in ten, but another choice of orbitals often changes a share by 10 to 60% of itself, and typically moves a centre by 0.1 eV, or by 0.3 for an early metal's d and 0.7 for a metal's p."}, "notes": ["Our DFT code projects the states on free atoms' orbitals, made orthogonal by Löwdin's method, and our own script averages over energy, so counts and shares are approximate.", "A shell's centre is the mean energy of the middle 80% of its filled states, over all its element's atoms, and its marks are the means around their 10% and 90% points. Its count includes its share of the bonds, so a formally empty shell has one too.", "What a shell has below the lowest energy that is counted, as in the 2s bands of N, O and F, is left out, so its count can be short.", "Energies are from the valence-band top, and states are counted down to −12 eV, or −17 for Te 5s. A shell may have gaps between its marks, so its centre is a mean and needn't be a level. Weight in a distant band can pull a mark far out, and the centre too.", "The shares of the highest filled and the lowest empty state are means over any states that are degenerate with them. Those within 0.3 eV can differ, since a flatter band nearby can outweigh that state.", "The rest of the states lies in shells that aren't named, such as most elements' outer s, or in no orbital, as between the atoms. Most metals' empty p shells aren't projected on, so their neighbours' counts and shares take in part of that weight.", "These states are calculated without spin–orbit coupling, which would split Te 5p.", "The remaining notes are on the crystal's structure and ground state.", "r²SCAN can choose the wrong magnetic order, or give one to a crystal that really has none."], "caution": "The crystal's structure or ground state is in some doubt; see the notes after the results.", "structure": {"cell": {"a": 6.702, "b": 11.4, "c": 4.952, "beta": 124.52}, "sites": [["Ag", "4e", 0, 0.1674, 0.25], ["Te", "4e", 0, 0.5796, 0.25], ["O", "8f", 0.18, 0.3049, 0.7088], ["O", "8f", 0.2029, 0.4555, 0.2202]], "relaxed_in": "r²SCAN", "starting_structure": "a calculated one from the Alexandria database"}, "values": {"filled_shells": {"Ag 4d": {"electrons_per_atom": 9.4, "centre_eV": -2.66, "lower_mark_eV": -4.7, "upper_mark_eV": -0.9}, "Te 5s": {"electrons_per_atom": 0.7, "centre_eV": -10.27, "lower_mark_eV": -11.5, "upper_mark_eV": -7.9}, "Te 5p": {"electrons_per_atom": 1.3, "centre_eV": -6.04, "lower_mark_eV": -7.2, "upper_mark_eV": -3.2}, "O 2p": {"electrons_per_atom": 5.0, "centre_eV": -3.17, "lower_mark_eV": -6.7, "upper_mark_eV": -0.9}}, "shares_within_0.3_eV_of_the_valence_band_top_percent": {"O 2p": 59, "Ag 4d": 34, "Te 5p": 1, "the rest": 5}, "shares_within_0.3_eV_of_the_conduction_band_bottom_percent": {"O 2p": 47, "Ag 4d": 42, "Te 5p": 1, "Te 5s": 1, "the rest": 9}, "shares_of_the_highest_filled_state_percent": {"O 2p": 61, "Ag 4d": 34, "the rest": 5}, "shares_of_the_lowest_empty_state_percent": {"O 2p": 45, "Ag 4d": 42, "Te 5p": 2, "Te 5s": 1, "the rest": 9}}, "ground_state": {"method": "r²SCAN", "program": "our DFT code", "energy_above_hull_meV_per_atom": 84, "magnetic_order": "antiferromagnetic"}, "notes_on_the_results": {"notes": ["The remaining notes are on the crystal's structure and ground state.", "The crystal lies 84 meV per atom above another structure of this formula, one built by analogy with a form of AgNpO₄, in space group P2_1/c.", "Without a U, the gap in r²SCAN of a compound with moments on an open d shell can be several times too narrow."]}, "run_times": {"this_property": ["Our DFT code, r²SCAN single point with density of states (24 atoms, 120 k-points, 770-point k-mesh for the density of states, spin-polarised): 6.2 min on 16 vCPUs (Intel Xeon)."]}}